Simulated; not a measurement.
{"what": "the W 4f and O 1s XPS lines at a defect", "defect": "W in place of Ga", "passivant": "H", "place": "6.7 Å into the amorphous InGaZnO₄ from interface 1, amorphous InGaZnO₄ under amorphous Al₂O₃", "stack": "amorphous Al₂O₃ on amorphous InGaZnO₄", "model": "The clean cell has 270 atoms and is 11.0 × 11.0 Å in the plane. It repeats 14 Å of amorphous InGaZnO₄ and 11 Å of amorphous Al₂O₃, with no vacuum. The periodic stack has 14 Å of amorphous InGaZnO₄ and 11 Å of amorphous Al₂O₃, with two abrupt interfaces and no hydrogen. Both glasses were melted and quenched together, with walls to keep their cations from mixing, on the learned potential NEP89, and then annealed on the learned potential PET-MAD, while a restraint kept the layers from polarising along the normal. This one was chosen from 8 that r²SCAN relaxed, by their energies, gaps, built-in fields and odd coordinations. r²SCAN aged it by keeping whichever of 630 local disturbances lowered it, and relaxed its atoms and its period at a fixed area. The disorder of so small a cell leaves a built-in field of about 0.4 V/nm in the amorphous InGaZnO₄, in r²SCAN. It is one model of many possible local structures.", "method": "XPS binding energies by ΔSCF in VASP 6.6.1, with plane waves to 420 eV and PAW potentials, in the screened hybrid HSE06, the meta-GGA r²SCAN and the GGA PBEsol, each self-consistent. A binding energy is the total energy with one core electron taken from one atom, less the ground state's, with the atoms held. The valence electrons relax about the hole. The hole is spherical and has no spin, and the other core electrons are frozen, so there are no multiplets, spin–orbit splittings, satellites or widths. The structures were relaxed beforehand in our DFT code's HSE06. The runs have the one k-point (¼, ¼, ¼). The electron leaves the cell, and the hole's periodic images are removed by this study's own solution of Komsa and Pasquarello's model, with the layers' calculated optical permittivities. That leaves a lone hole at its nearest interface, with the thick layer on each side going on for ever, and with any layer of under 8.5 Å between them as it is. No layer has free carriers. The defect has the lowest form that a search found near its site, from starts that were built by rule or proposed by learned potentials. It's named as it was built, and its bonds show what it became. Only a few of the added and near atoms have a hole. Most near ones were picked for a bond to an added atom or for the largest change of their potential in our DFT code, so they aren't typical. Each charge has the spin that a search for lower electronic states found in our DFT code, and keeps it with the hole. Of the charges that stayed at the defect, those given are up to three that HSE06 has lowest as the Fermi level crosses the upper half of the gap of amorphous InGaZnO₄, with the one at its top, and the neutral one of a bare O vacancy. None under −4 was tried, and those over +4 only for some impurities and added protons. The defect's own images are removed by that model too, with static permittivities, and its cell is lined up with the clean stack at the far atoms. The PAW files are Al_GW, Ga_d, H, In_d, O, W_sv_GW and Zn. VASP's warning from BRMIX comes once, as a charged cell's run starts from neutral atoms' densities, and is harmless there. Where mixing didn't settle, a run went on by direct minimisation, and any error from FEXCP is that first try's.", "known_errors": "Against measurements, this study's HSE06 values (r²SCAN's at metals) were off on average by 0.32 eV (28.4%) in 55 shifts of atoms at interfaces or defects (with the right sign in 50 of the 51 of 0.3 eV or more), 0.33 eV (12.1%) in 16 shifts between layers (with the right sign in 16 of the 16 of 0.3 eV or more) and 0.42 eV (42% of a typical shift of 1 eV) in 38 lines counted from another element's or from a metal's Fermi level. Our marks are 25% with nine right signs in ten for each of the first two groups, and 0.5 eV for the third. By those, the first misses. Without GeO₂'s values, whose miss led us to change Ge's PAW file, the first group was 0.29 eV (26.6%) off, and the first misses. 49 more measured values have no calculated one. A measured peak's assignment to a bonding is itself often inferred, and some were measured on another shell, as Ga's and Ge's 3d. Of the shifts in the first two groups, W's 3 were 0.08 eV (22%) off, too small; O's 12 were 0.50 eV (32.1%) off. As a test of the frozen core, HSE06's shifts between gas molecules were set against all-electron ΔSCF in PySCF: W 4f was, in one shift, 0.20 eV (5%) too large; O 1s was, on average over 15 shifts, 0.02 eV (1%) off. In r²SCAN, a cell of twice the area moved six shifts in three clean stacks by up to 0.04 eV (4% of a shift of 1 eV), and a 4 × 4 mesh of k-points by up to 0.01. A shift between two layers includes this model's interface dipole. Its error can only be judged from the band offsets, which have the functional's own error too. In our DFT code's HSE06 its barrier for holes from amorphous InGaZnO₄ into amorphous Al₂O₃, as a mean over its interfaces, is 1.21 eV (127%) under one laboratory's measurement, and has the opposite sign, so which side's band edge is the higher is probably wrong here. Over this study's defects the size checks average 0.02, 0.03 and 0.07 eV at charges 0, ±1 and ±2 (about 9, 3 and 6% of the initial-state changes), though far-reaching forms have none. At ±3 and ±4, where few have one, the correction for the defect's images averages 0.4 eV (25%). No higher charge has one, so those are the least sure. ", "notes": ["With the defect in charge +4, 26 bonds beyond the defect's own atoms have formed or broken, so the changes include a rearrangement of the stack.", "A hole and its periodic images can pull an empty level under the filled ones, and the lowest state then has electrons in that level, which sudden photoemission need not put there. Where that happened or was likely, or the run didn't settle, the value is instead that of the state which direct minimisation reaches from the ground state's orbitals, with no empty bands, of which VASP warns. That is so in r²SCAN and PBEsol for W271 in charge +4."], "conventions": "A shift is positive where the binding energy is higher, and counts from a layer's mean line in the clean stack: O 1s from that of the amorphous InGaZnO₄ and O 1s from that of the amorphous Al₂O₃. A mean line is that of the layer's regular inner atoms, with their mean initial state and the mean screening of up to three of them. A shift's initial-state part is that of the core's Kohn–Sham level in the ground state, and its final-state part is the rest, which comes from how the hole is screened. Where both layers have an element, each atom's shift counts from the layer in which it lies. No shift between the two layers is given, since this model's interface dipole is probably far from a real stack's. Each binding energy is calculated as a difference from the same line in a gas, and put on an absolute scale by the measured W 4f₇/₂ at 37.92 eV in W(CO)₆ (as given in Chen, Lawrence Berkeley Laboratory preprint LBL-11443, 1980) and O 1s at 539.9 eV in H₂O (as given in Huang, J. Chem. Theory Comput., 20, 7990, 2024). A shift uses no measured value. The valence edge of amorphous InGaZnO₄ is its bulk's, at the layer's middle in the clean stack, in each functional's own bands, and a crystal's includes spin–orbit coupling. Its distance from this cell's last filled level is our DFT code's, with r²SCAN's for PBEsol. A measurement from the Fermi level is higher by that level's height over the edge. An IAO charge is an atom's charge in our DFT code's intrinsic atomic orbitals, in HSE06, without the hole. Atoms keep their numbers in the clean stack. A depth counts from the plane that divides two layers, which an interface's own atoms can lie on either side of. Interface 1 is amorphous InGaZnO₄ under amorphous Al₂O₃. Interface 2 is amorphous InGaZnO₄ over amorphous Al₂O₃. Added atoms follow the last. A change is an atom's binding energy with the defect, less its own in the clean stack. Places in Å count from the defect's centre, with z across the layers. In the model of the images the defect is three Gaussian charges of either sign, at that centre and 4 Å above and below it, which add up to its own and are fitted to the far atoms' levels.", "mean_lines_of_the_clean_stack": [{"line": "O 1s", "layer": "amorphous InGaZnO₄", "inner_atoms": 45, "of_which_a_hole_counts_in_the_mean": 3, "shift_eV": "the zero", "O 1s binding energy from the valence edge of amorphous InGaZnO₄, eV": {"HSE06": 527.74, "r²SCAN": 528.57, "PBEsol": 528.93}, "standard_deviation_of_their_initial_state_shifts_in_PBEsol_eV": 0.34, "slope_of_the_layer's_initial_state_shifts_along_z_in_PBEsol_eV_per_nm": -0.08, "part of the line that is screening by the other layers, in the continuum model, eV": 0.02}, {"line": "O 1s", "layer": "amorphous Al₂O₃", "inner_atoms": 40, "of_which_a_hole_counts_in_the_mean": 3, "shift_eV": "the zero", "standard_deviation_of_their_initial_state_shifts_in_PBEsol_eV": 0.42, "slope_of_the_layer's_initial_state_shifts_along_z_in_PBEsol_eV_per_nm": 0.22, "part of the line that is screening by the other layers, in the continuum model, eV": -0.05}], "the_same_atoms_in_the_clean_stack": [{"atom": "O140", "place": "7.0 Å into the amorphous InGaZnO₄ from interface 1", "bonds_angstrom": {"Zn60": 2.028, "Zn57": 2.08, "In30": 2.106, "In23": 2.143}, "iao_charge": -1.05, "O 1s shift, eV": {"HSE06": -0.35, "r²SCAN": -0.34, "PBEsol": -0.3}, "parts_of_PBEsol's_shift_eV": {"initial_state": -0.25, "final_state": -0.05}}, {"atom": "O81", "place": "4.8 Å into the amorphous InGaZnO₄ from interface 1", "bonds_angstrom": {"Ga1": 1.896, "Zn53": 1.94, "Ga10": 1.969, "Zn41": 2.205}, "iao_charge": -0.98, "O 1s shift, eV": {"HSE06": 0.54, "r²SCAN": 0.54, "PBEsol": 0.52}, "parts_of_PBEsol's_shift_eV": {"initial_state": 0.3, "final_state": 0.22}}], "with_the_defect": [{"charge": "+4", "net_spin_moment_mu_B": 0, "Fermi levels at which our DFT code's HSE06 has it lowest of the charges that stayed at the defect, in eV over the valence edge of amorphous InGaZnO₄ where that layer comes nearest, in a gap of 2.62 eV": [0.0, 2.62], "place": "6.7 Å into the amorphous InGaZnO₄ from interface 1", "new_bonds_angstrom": {"In24–O110": 2.27, "In24–O224": 2.15, "In29–O203": 2.37, "In33–O242": 2.41, "In38–O266": 2.28, "In39–O117": 2.29, "Zn41–O74": 2.14, "Zn42–O195": 2.06, "Zn47–O240": 2.09, "Zn53–O74": 2.09, "Zn57–O247": 2.27, "Zn60–O64": 2.07, "Zn60–O126": 1.98, "O68–W271": 2.01, "O72–W271": 1.93, "O81–W271": 1.78, "O91–W271": 1.97, "O140–H272": 0.97, "O248–W271": 1.78, "O265–W271": 2.28}, "broken_bonds_angstrom": {"Ga3–O74": 3.04, "Ga10–O81": 2.77, "In24–O91": 2.86, "In24–O248": 3.53, "In30–O242": 3.42, "In35–O91": 3.94, "In39–O72": 3.45, "Zn41–O248": 2.88, "Zn47–O266": 3.82, "Zn57–O140": 2.45, "Zn60–O68": 3.8, "Zn60–O129": 3.49, "Zn60–O140": 4.08}, "atoms_with_a_hole": [{"atom": "W271", "which": "added", "place": "6.7 Å into the amorphous InGaZnO₄ from interface 1", "bonds_angstrom": {"O81": 1.777, "O248": 1.785, "O72": 1.929, "O91": 1.967, "O68": 2.006, "O265": 2.284}, "iao_charge": 1.98, "W 4f₇/₂ binding energy from the valence edge of amorphous InGaZnO₄, eV": {"HSE06": 33.9, "r²SCAN": 33.99, "PBEsol": 33.7}}, {"atom": "O140", "which": "bonded to the added H", "place": "6.9 Å into the amorphous InGaZnO₄ from interface 1", "bonds_angstrom": {"H272": 0.968, "In30": 2.15, "In23": 2.218}, "bond_angles_degrees": [104, 113, 123], "iao_charge": -0.8, "O 1s shift, eV": {"HSE06": 2.29, "r²SCAN": 2.23, "PBEsol": 2.02}, "parts_of_PBEsol's_shift_eV": {"initial_state": 1.34, "final_state": 0.68}, "change_eV": {"HSE06": 2.64, "r²SCAN": 2.58, "PBEsol": 2.31}, "parts_of_PBEsol's_change_eV": {"initial_state": 1.59, "final_state": 0.72}}, {"atom": "O81", "which": "bonded to the added W", "place": "5.3 Å into the amorphous InGaZnO₄ from interface 1", "bonds_angstrom": {"W271": 1.777, "Zn41": 2.072, "Zn53": 2.296}, "bond_angles_degrees": [92, 112, 151], "iao_charge": -0.79, "O 1s shift, eV": {"HSE06": 1.54, "r²SCAN": 1.47, "PBEsol": 1.36}, "parts_of_PBEsol's_shift_eV": {"initial_state": 1.47, "final_state": -0.11}, "change_eV": {"HSE06": 0.99, "r²SCAN": 0.93, "PBEsol": 0.84}, "parts_of_PBEsol's_change_eV": {"initial_state": 1.16, "final_state": -0.32}}], "near_atoms_angstrom": {"O68": [-0.58, -0.08, -0.87], "H272": [0.21, 1.84, -0.01], "W271": [-0.21, -1.85, 0.01], "O81": [0.61, -1.12, 1.41], "Zn52": [0.56, -0.39, -2.44], "O91": [1.19, -1.91, -1.38], "In37": [-2.4, 0.91, -0.9], "O218": [-0.87, 1.3, 2.26], "O140": [-0.03, 2.78, -0.1], "O72": [-1.94, -1.96, 0.86], "O129": [2.37, 1.31, 1.82], "O265": [-1.55, -2.62, -1.67], "O248": [0.2, -3.56, 0.29], "In30": [-0.77, 3.31, 1.85], "Zn41": [1.17, -2.54, 2.81], "O95": [3.0, 2.44, -0.95], "Zn57": [-1.42, 3.37, -2.03], "In23": [1.49, 3.97, -1.19], "Zn54": [-1.08, -4.49, -0.88]}, "PBEsol's initial-state changes of the near atoms' lines, with no hole, eV": {"O68 1s": 0.08, "O81 1s": 1.16, "Zn52 2p": 1.02, "O91 1s": 0.97, "In37 3d": 0.54, "O218 1s": 0.74, "O140 1s": 1.59, "O72 1s": 0.55, "O129 1s": 0.85, "O265 1s": 1.08, "O248 1s": 0.45, "In30 3d": 0.81, "Zn41 2p": 0.69, "O95 1s": 0.78, "Zn57 2p": 0.68, "In23 3d": 0.49, "Zn54 2p": 0.73}}], "agreement_of_the_functionals_on_the_changes": {"margin": 0.1, "all methods": {"on_each_atom's_sign": {"agree": 2, "disagree": 0}, "on_each_pair's_order": {"agree": 1, "disagree": 0}}, "r²SCAN against HSE06": {"on_each_atom's_sign": {"agree": 2, "disagree": 0}, "on_each_pair's_order": {"agree": 1, "disagree": 0}, "mean_difference": -0.06, "mean_absolute_difference_as_percent_of_the_mean_size": 3.3, "mean_absolute_difference_in_changes_between_atoms_as_percent_of_their_mean_size": 0.0}, "PBEsol against HSE06": {"on_each_atom's_sign": {"agree": 2, "disagree": 0}, "on_each_pair's_order": {"agree": 1, "disagree": 0}, "mean_difference": -0.24, "mean_absolute_difference_as_percent_of_the_mean_size": 13.2, "mean_absolute_difference_in_changes_between_atoms_as_percent_of_their_mean_size": 10.9}}, "median minutes for one hole on 32 CPUs, with each functional starting from the last one's orbitals": {"PBEsol": 6.6, "r²SCAN": 6.2, "HSE06": 59.9}, "run_times": ["single points of the ground state in VASP, in PBEsol, then r²SCAN, then HSE06, 2 runs (270 to 271 atoms): 5,897 to 6,063 s each on 32 vCPUs (AMD EPYC).", "single points with a core hole in VASP, in PBEsol, then r²SCAN, then HSE06, 10 runs (270 to 271 atoms): 3,173 to 8,637 s each on 32 vCPUs (AMD EPYC, Intel Xeon).", "single points with a core hole in VASP, in PBEsol, then r²SCAN (271 atoms): 1,441 s on 32 vCPUs (AMD EPYC).", "single points with a core hole and no empty bands in VASP, from PBEsol's ground state, in PBEsol, then r²SCAN (271 atoms): 1,145 s on 32 vCPUs (AMD EPYC)."]}